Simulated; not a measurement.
{"formula": "Bi3SbTe6", "space_group": "R-3m", "property": "a dopant's or impurity's charge states, levels and formation energy", "of": {"defect": "interstitial B"}, "series": ["Guests between the atoms in Bi3SbTe6 (R-3m)", "B between the atoms in different crystals"], "results": {"r²SCAN+rVV10": {"method": {"name": "r²SCAN+rVV10 supercell at one k-point, searched from several starting structures in PBEsol, corrected for its size, and set against HSE06's band edges, with the energies of the states that are stable or nearly so from a larger supercell of 120 atoms at four k-points", "program": "VASP 6.6.1 for the supercells and the alignment of the band edges, and our DFT code for the host's permittivities, gap in HSE06 and competing phases, with our own scripts for the search, the relaxations and the size correction", "known_error": "As it's run here, against 10 measured levels of interstitials (all in Si or Ge), this method was 0.08 eV off on average, or 7% of the gap (18% at worst), where guessing mid-gap is 27% off. Any that it didn't find in the gap (2) count as at its edge. That passed our mark. For impurities of all sorts it missed our pass mark in Ge, since it lacked over a fifth of the levels and it often mistook the change from one guest to another: 29 levels were 24% of the gap off on average, and mostly too high. The tests of the method as it's run here weren't blind: the calculation, and our rules for which values count, were refined after results on those cases had been seen, though nothing was fitted to them. Formation energies were checked only for 8 interstitial 3d metals in Si, and were 0.43 eV (16%) from measured ones on average, and mostly too low.", "formation_energies": "They are VASP's, all lowered by 0.06 eV, which is our DFT code's difference from it on single points at a charge of +1, each with its own elements. That is because VASP's PAW files here are lighter."}, "values": {"host_band_gap_in_HSE06_eV": 0.7, "stable_charges": [3, 1, 0], "further_charges_may_be_stable": true, "transition_levels": [{"charges": "+3/+1", "above_valence_band_eV": 0.34, "below_conduction_band_eV": 0.35}, {"charges": "+1/0", "rests_on": "a hydrogen-like model with r²SCAN's band mass", "above_valence_band_eV": 0.7, "below_conduction_band_eV": 0.0, "kind": "shallow donor"}], "formation_energy_with_fermi_level_at_valence_band_top_eV": {"+3": 1.1, "+2": 1.46, "+1": 1.79, "0": 2.49, "-1": 3.67}, "formation_energy_with_fermi_level_in_mid_gap_eV": 2.14, "growth_for_these_energies": {"favours_the_defect": "most", "chemical_potentials_from_elements_at_0_K_eV": {"B": 0.0}, "in_equilibrium_with": ["elemental B"]}, "capture_of_a_carrier": {"check_of_the_relaxation_energy": {"method": "r²SCAN+rVV10 in VASP, on its own structures, corrected for each cell's size", "in_the_first_supercell_at_one_k_point_eV": 0.28, "in_120_atoms_with_four_k_points_eV": 0.26}, "charge_before": 2, "captures": "hole", "zero_phonon_line_eV": 0.36, "relaxation_energy_eV": 0.28, "mean_phonon_energy_meV": 12, "huang_rhys_factor": 23.5, "classical_barrier_to_nonradiative_capture_eV": 0.01, "emission_peak_if_radiative_eV": null, "emission_width_at_300_K_eV": null}}, "bader_charges": {"method": "Bader's partition of r²SCAN+rVV10's density in our DFT code, on VASP's structures and spins, in units of e. They are usually much smaller than formal charges.", "by_the_cell's_charge": {"+3": {"guest": -0.06, "nearest_neighbours": [{"element": "Sb", "count": 1, "mean_charge": 0.52, "in_the_perfect_crystal": 0.58}, {"element": "Te", "count": 3, "mean_charge": -0.38, "in_the_perfect_crystal": -0.6}]}, "+1": {"guest": -0.09, "nearest_neighbours": [{"element": "Sb", "count": 1, "mean_charge": 0.53, "in_the_perfect_crystal": 0.58}, {"element": "Te", "count": 3, "mean_charge": -0.43, "in_the_perfect_crystal": -0.6}]}}}, "second_code": {"method": "Our DFT code repeated the stable states in r²SCAN+rVV10 as single points on VASP's structures and spins, with its own PAW files and its own energies of the elements. It then searched each for a lower electronic state, with the spin free and the atoms held. The structures, the band edges, any change in a larger supercell and any hydrogen-like estimate are taken from the first calculation, so those aren't checked.", "levels_above_valence_band": {"(+3/+1)": {"VASP_eV": 0.34, "dft_eV": 0.35, "difference_as_percent_of_the_gap": 0.4}}, "formation_energy_from_the_elements_in_mid_gap": {"VASP_eV": 2.2, "dft_eV": 2.14, "difference_as_percent": -2.6}, "search_by_charge": {"+3": "It found no state more than 0.05 eV lower.", "+1": "It found no state more than 0.05 eV lower."}}, "g0w0": {"method": "Our DFT code ran G₀W₀ from r²SCAN, without spin–orbit coupling, on the host's own cell, with a k-mesh of 2×2×2, and on the defect's closed shells, with the supercell's 60 sites and one k-point. A closed shell's quasiparticle gives the level with the atoms held, and our own code corrects that for the cell's size, taking its charge as a point. VASP's energy of the relaxation that follows is added where an electron leaves, and subtracted where one arrives. A level that takes several electrons at once is the mean of its steps. These levels weren't converged in the cell's size or checked against measurements, and a d or f level can depend strongly on the functional from which G₀W₀ starts.", "host's_gap_eV": 0.68, "levels": {"(+3/+1)": {"r²SCAN+rVV10's_level_as_percent_of_HSE06's_gap": 49, "G₀W₀'s_level_above_its_valence_band_eV": 0.33, "as_percent_of_its_gap": 49, "steps": [{"from_charge": 3, "to_charge": 2, "G₀W₀'s_level_with_the_atoms_held_eV": 0.72, "r²SCAN+rVV10's_relaxation_energy_eV": 0.26, "change_in_a_larger_supercell_eV": -0.08}, {"from_charge": 1, "to_charge": 2, "G₀W₀'s_level_with_the_atoms_held_eV": 0.1, "r²SCAN+rVV10's_relaxation_energy_eV": 0.25, "change_in_a_larger_supercell_eV": -0.07}]}}}}, "HSE06": {"method": {"name": "HSE06 supercell at one k-point, with the atoms relaxed from where r²SCAN+rVV10 left them after a search in PBEsol, and corrected for its size, with r²SCAN+rVV10's changes of energy in a larger supercell of 120 atoms at four k-points", "program": "Our DFT code, after the semilocal runs in VASP 6.6.1, with our own scripts for the search, the relaxations and the size correction", "known_error": "As it's run here, against 9 measured levels of interstitials (all in Si or Ge), this method was 0.13 eV off on average, or 12% of the gap (28% at worst), where guessing mid-gap is 26% off. Any that it didn't find in the gap (2) count as at its edge. That missed our pass mark, since it lacked over a fifth of the levels. It gave no value for 1 more. For impurities of all sorts it missed our pass mark in Ge, since it lacked over a fifth of the levels and it often mistook the change from one guest to another: 30 levels were 24% of the gap off on average, and mostly too high. The tests of the method as it's run here weren't blind: the calculation, and our rules for which values count, were refined after results on those cases had been seen, though nothing was fitted to them."}, "values": {"host_band_gap_eV": 0.72, "stable_charges": [3, 1, 0], "further_charges_may_be_stable": true, "transition_levels": [{"charges": "+3/+1", "above_valence_band_eV": 0.38, "below_conduction_band_eV": 0.34}, {"charges": "+1/0", "rests_on": "a hydrogen-like model with r²SCAN's band mass", "above_valence_band_eV": 0.72, "below_conduction_band_eV": 0.0, "kind": "shallow donor"}]}}, "DD-RSH-CAM": {"method": {"name": "DD-RSH-CAM supercell at one k-point, with the atoms relaxed from where r²SCAN+rVV10 left them after a search in PBEsol, and corrected for its size, with r²SCAN+rVV10's changes of energy in a larger supercell of 120 atoms at four k-points", "program": "Our DFT code, after the semilocal runs in VASP 6.6.1, with our own scripts for the search, the relaxations and the size correction", "known_error": "As it's run here, against 9 measured levels of interstitials (all in Si or Ge), this method was 0.23 eV off on average, or 20% of the gap (54% at worst), and mostly too high, where guessing mid-gap is 26% off. Any that it didn't find in the gap (2) count as at its edge. That missed our pass mark, since it lacked over a fifth of the levels. It gave no value for 1 more. For impurities of all sorts it missed our pass mark in Ge, since it lacked over a fifth of the levels and it often mistook the change from one guest to another: 30 levels were 23% of the gap off on average, and mostly too high. The tests of the method as it's run here weren't blind: the calculation, and our rules for which values count, were refined after results on those cases had been seen, though nothing was fitted to them."}, "values": {"host_band_gap_eV": 0.56, "stable_charges": [3, 1, 0], "further_charges_may_be_stable": true, "transition_levels": [{"charges": "+3/+1", "above_valence_band_eV": 0.26, "below_conduction_band_eV": 0.3}, {"charges": "+1/0", "rests_on": "a hydrogen-like model with r²SCAN's band mass", "above_valence_band_eV": 0.56, "below_conduction_band_eV": 0.0, "kind": "shallow donor"}]}}}, "agreement": "The functionals r²SCAN+rVV10, HSE06 and DD-RSH-CAM agree that this defect can turn positive (a donor level), and that it is stable at a charge of +3, +1 and 0. A level counts here however deep it is, and needn't dope the crystal. Further charges may be stable in each. Of the levels that can be compared, (+3/+1) differs most: r²SCAN+rVV10, HSE06 and DD-RSH-CAM put it 49%, 53% and 46% of the way up their gaps, and differ by 7% of the gap. These results aren't independent: the hybrids start from r²SCAN+rVV10's structures and spins, or from each other's, and try no other charge, and r²SCAN+rVV10 takes HSE06's band edges.", "formation_energy_from_the_elements_in_mid_gap": {"about": "The guest comes from its element at 0 K, and any atom that it replaces returns to its own, so no compound limits their chemical potentials. The Fermi level is in the middle of HSE06's gap, and each method has its own lowest charge there. The elements have r²SCAN's structures and magnetic orders in each method, but for weak moments and moves worth under 0.05 eV, and any change that r²SCAN found in a larger supercell is added in each. Unless it's noted otherwise, the r²SCAN and rev-vdW-DF2 values are VASP's, shifted by our DFT code's difference from it on single points in r²SCAN. The HSE06 value comes from the same code and supercells as its levels, with no dispersion forces. The rev-vdW-DF2 value comes from single points in VASP on r²SCAN's structures and spins, at each charge within 0.5 eV of the lowest in r²SCAN. HSE06's and rev-vdW-DF2's formation energies haven't been checked against measurements. The charge in mid-gap is +1 in r²SCAN+rVV10, +3 in HSE06, +1 in rev-vdW-DF2.", "r²SCAN+rVV10": {"program": "VASP, shifted towards our DFT code", "charge": 1, "energy_eV": 2.14}, "HSE06": {"program": "our DFT code", "charge": 3, "energy_eV": 2.01, "by_charge_with_fermi_level_at_valence_band_top_eV": {"+3": 0.93, "+1": 1.69}}, "rev-vdW-DF2": {"program": "VASP, shifted towards our DFT code", "charge": 1, "energy_eV": 2.26}, "agreement": {"on_the_sign": "they agree", "spread_eV": 0.25, "spread_as_percent_of_the_mean_size": 12}}, "explaining_quantities": {"about": "These are for the first supercell, and the charges that came out stable, except those whose energy is only an estimate. Each functional relaxes from the last one's structure, and stops once it's predicted to gain under 8 meV more (16 in r²SCAN, after its first step), so distances may be a few hundredths of an Å off its own minimum, or still the last one's. One k-point can split bonds that should be equal, by as much as 6% for a soft centre in a narrow gap, and so a splitting of that size doesn't show a real distortion. A guest's move off its site may be false too. Orbitals are Kohn–Sham ones at the supercell's one k-point, which misses the band edges, and count from that functional's own valence-band top with no correction for the cell's charge, so they aren't transition levels. The nearest atoms needn't all be bonded.", "host_band_edges_on_r²SCAN+rVV10's_structure_with_the_mean_potentials_aligned": {"r²SCAN+rVV10": {"valence_band_top_eV": 0.0, "conduction_band_bottom_eV": 0.53}, "HSE06": {"valence_band_top_eV": -0.16, "conduction_band_bottom_eV": 0.54}}, "host_static_permittivity_in_r²SCAN_principal_values": [25.4, 127.7, 127.7], "r²SCAN+rVV10": {"moments_and_shares": "within VASP's atomic spheres", "by_charge": {"+3": {"nearest_atoms_Å": {"Te": [2.28, 2.29, 2.31], "Sb": [2.29]}, "largest_move_of_a_host_atom_Å": 0.89, "the_cell's_moment_μB": 0, "highest_filled_orbital": {"eV": -0.42, "percent_on_the_guest": 0}, "lowest_empty_orbital": {"eV": 0.57, "percent_on_the_guest": 5}}, "+1": {"nearest_atoms_Å": {"Te": [2.31, 2.32, 2.32], "Sb": [2.34]}, "largest_move_of_a_host_atom_Å": 1.34, "the_cell's_moment_μB": 0, "highest_filled_orbital": {"eV": 0.08, "percent_on_the_guest": 2}, "lowest_empty_orbital": {"eV": 0.95, "percent_on_the_guest": 1}}}}, "HSE06": {"moments_and_shares": "Hirshfeld's and Voronoi's, in our DFT code", "by_charge": {"+3": {"nearest_atoms_Å": {"Sb": [2.27], "Te": [2.27, 2.28, 2.29]}, "largest_move_of_a_host_atom_Å": 0.88, "the_cell's_moment_μB": 0, "highest_filled_orbital": {"eV": -0.39, "percent_on_the_guest": 0}, "lowest_empty_orbital": {"eV": 0.96, "percent_on_the_guest": 3}}, "+1": {"nearest_atoms_Å": {"Te": [2.31, 2.31, 2.31], "Sb": [2.33]}, "largest_move_of_a_host_atom_Å": 1.36, "the_cell's_moment_μB": 0, "highest_filled_orbital": {"eV": 0.07, "percent_on_the_guest": 2}, "lowest_empty_orbital": {"eV": 1.22, "percent_on_the_guest": 1}}}}, "DD-RSH-CAM": {"moments_and_shares": "Hirshfeld's and Voronoi's, in our DFT code", "by_charge": {"+3": {"nearest_atoms_Å": {"Te": [2.28, 2.28, 2.3], "Sb": [2.28]}, "largest_move_of_a_host_atom_Å": 0.88, "the_cell's_moment_μB": 0, "highest_filled_orbital": {"eV": -0.43, "percent_on_the_guest": 0}, "lowest_empty_orbital": {"eV": 0.74, "percent_on_the_guest": 4}}, "+1": {"nearest_atoms_Å": {"Te": [2.31, 2.31, 2.31], "Sb": [2.33]}, "largest_move_of_a_host_atom_Å": 1.35, "the_cell's_moment_μB": 0, "highest_filled_orbital": {"eV": 0.04, "percent_on_the_guest": 2}, "lowest_empty_orbital": {"eV": 1.04, "percent_on_the_guest": 1}}}}}, "structure": {"host": {"relaxed_in": "r²SCAN+rVV10", "relaxed_by": "our DFT code", "cell": {"a": 8.738, "c": 31.27}, "sites": [["Bi", "18h", 0.1658, 0.8342, 0.7317], ["Sb", "6c", 0, 0, 0.3973], ["Te", "3a", 0, 0, 0], ["Te", "6c", 0, 0, 0.2124], ["Te", "9e", 0.5, 0, 0], ["Te", "18h", 0.162, 0.838, 0.5479]], "starting_structure": "an ordered model of a disordered alloy, made by putting other elements into a structure from the Materials Project or the Crystallography Open Database and relaxing it with the learned potential PET-OMat"}, "defect_in_r²SCAN+rVV10": {"supercell_vectors_Å": [[-4.369, -2.523, -10.423], [8.738, 5.045, -10.423], [0.0, -15.135, 0.0]], "the_16_nearest_atoms_from_the_guest_by_charge_Å": {"+3": [["Te", 0.0, 2.21, -0.54], ["Te", 1.92, -1.11, -0.55], ["Sb", -0.01, 0.0, 2.29], ["Te", -1.94, -1.11, -0.56], ["Bi", 0.01, -2.53, -2.78], ["Bi", -2.19, 1.28, -2.79], ["Bi", 2.26, 1.31, -2.76], ["Te", -0.01, -2.62, 3.35], ["Te", -2.28, 1.3, 3.35], ["Te", 2.26, 1.31, 3.41], ["Te", 0.01, 0.01, -4.52], ["Bi", 4.39, -0.02, 1.46], ["Bi", 2.18, 3.81, 1.46], ["Bi", 2.19, -3.81, 1.42], ["Bi", -2.21, 3.81, 1.43], ["Bi", -4.43, -0.02, 1.44]], "+1": [["Te", -1.89, -1.09, -0.78], ["Te", 1.88, -1.09, -0.79], ["Te", 0.0, 2.18, -0.79], ["Sb", 0.01, 0.0, 2.34], ["Bi", -2.18, 1.26, -3.09], ["Bi", 0.0, -2.51, -3.09], ["Bi", 2.24, 1.29, -3.05], ["Te", 2.55, 1.47, 2.85], ["Te", -2.53, 1.43, 2.9], ["Te", -0.02, -2.91, 2.9], ["Bi", 2.16, -3.83, 1.04], ["Bi", -2.24, 3.79, 1.04], ["Bi", 4.43, 0.02, 1.02], ["Bi", 2.23, 3.82, 1.02], ["Bi", -4.42, 0.0, 1.05], ["Bi", -2.21, -3.83, 1.05]]}}}, "notes": {"on all the methods": ["Charges from +3 to −1 were calculated, in a supercell of 60 atoms whose images lie 11.6 Å apart. There, at one mean-value k-point, away from Γ, VASP relaxed 206 defect structures with PBEsol, and then, with r²SCAN+rVV10, the best at each charge that the defect held. A relaxation stops, often at its first step in the second functional, once it is predicted to gain under 4 meV more in the first or 8 meV in the second (16 after its first step), and that gain is counted. One that runs out of steps may have up to 50 meV left. The size correction (after Kumagai and Oba) uses a static permittivity of 25 to 128 by axis. Of the structures in PBEsol, 120 began from random places, at charges of +3, +2, +1, 0 and −1, and ten of these came to no usable end. An earlier best structure at each such charge was also relaxed further in PBEsol, towards a tolerance of 0.2 meV. Where PBEsol left other forms near the best there, the lowest few were relaxed in r²SCAN+rVV10 too. Last, six in PBEsol began from the best structure of a nearby charge. That stage, with its finds carried to nearby charges, lowered the first supercell's own state by 0.09 eV at +3, 0.26 eV at +2 and 0.15 eV at +1.", "Only its likeliest places and some random ones were calculated, so a lower one may have been missed.", "A guest that takes a host atom's site, and leaves that atom between the others, can count as this defect too, but the search often misses such forms. The values aren't compared with those of the two as separate defects, which may cost less.", "Only the nearest neighbours are listed, so longer bonds may be left out.", "Every value leaves out spin–orbit coupling, which in r²SCAN+rVV10 narrows the host's gap by 0.46 eV (84%).", "The host was relaxed with its symmetry kept. On a coarser k-mesh that both codes took, VASP's gap with the supercell's PAW files differs from our DFT code's in HSE06 by −0.063 eV (−9.0%), and in DD-RSH-CAM by −0.051 eV (−9.0%). The conduction-band bottom is set by our DFT code's gap, so depths below it from VASP's cells would change by as much against VASP's own.", "DD-RSH-CAM's share of exact exchange comes from the electronic permittivity in r²SCAN, and wasn't made self-consistent. Fitted to the screening in the random-phase approximation on r²SCAN's bands, its inverse range is 1.16 Å⁻¹.", "Spin–orbit coupling closes the host's gap in r²SCAN, or nearly does, and may invert its bands, so that gap's change may understate how far the edges move.", "The search can still miss a lower structure. In 91 settled defects of a random sample, twelve further random starting structures at each charge that they held lowered the least energy at some Fermi level by over 0.1 eV in 11, in r²SCAN's first supercell. The median of those falls was 0.4 eV (17% of the gap), and the largest 1.9 eV. Counting unstable charges too, 27 of 424 states fell by over 0.1 eV. This record's search had one more round than was tested there, and how often that still misses a structure wasn't measured.", "At a charge of +3, +2 and +1, the search's last stage replaced its earlier state, for a gain of under 0.5 eV. That earlier state could still be the lower in a larger supercell or a hybrid.", "To scale any error here, 0.1 eV is 14% of this crystal's gap in HSE06. The tests and other runs of ours that the methods' notes cite mostly used earlier builds of the programs."], "on r²SCAN+rVV10": ["Aligned by the mean electrostatic potential, HSE06's valence-band top lies 0.16 eV below r²SCAN+rVV10's, and its conduction-band bottom level with r²SCAN+rVV10's, whose gap is 0.53 eV with the supercell's settings. Unless it is said below, a deep level stays put while those edges move, so its depth changes by that edge's shift.", "With r²SCAN+rVV10, VASP also relaxed the states that are stable or nearly so in a larger supercell, of 120 atoms whose images lie 16.9 Å apart, and corrected them likewise. That changed their energies by +0.01 eV at +3, −0.07 eV at +2 and −0.14 eV at +1. In that cell they and the perfect crystal were last relaxed with four k-points in place of one, which by itself changed their energies by up to 0.13 eV. The results include those changes, while the structures and the relaxation that follows a capture are the first cell's. Any other charge takes the change of the nearest one that was repeated. Counting from the valence-band top, the first cell alone gave (+3/+1) at 0.42 eV; (+1/0) shallow, under 0.01 eV from the conduction-band bottom by a hydrogen-like model.", "The level (+3/+1) takes more than one electron at once, but there the charge +2 lies 0.01 eV higher, so near that a negative U isn't shown. The level (+1/0) is shallow: no deeper state of its electron was found by a search that began in PBEsol, and a hydrogen-like model with a calculated band mass of 0.19 free-electron masses binds it by under 0.01 eV. No negative state was found to be stable in the gap (though the crossing (+1/−1) lies only 0.24 eV inside the conduction band).", "At a charge of +3, it has 3 Te at 2.28 to 2.31 Å and 1 Sb at 2.29 Å, and one Sb atom has moved 0.9 Å away from it. At a charge of +1, it has 3 Te at 2.32 Å and 1 Sb at 2.34 Å, and one Sb atom has moved 1.3 Å away from it.", "At a charge of −1 it or the atoms near it can rearrange, but the best such structure that was found misses being stable by 0.48 eV where it comes nearest: it has 1 Sb at 2.28 Å and 3 Te at 2.32 Å, and one Sb atom has moved 1.4 Å away from it.", "At a charge of +2 the defect can capture a hole from the valence-band top, which frees 0.36 eV. The atoms then move, by 4.7 amu^½ Å in mass-weighted distance, and give 0.28 eV to phonons, so the emission peaks at 0.08 eV. Of that relaxation, 0.04 eV is the correction for the cell's size, mostly for the ions' polarisation beyond it. The motion and its forces are only those within the cell. By the forces that set off that motion, the phonons' mean energy is 12 meV, and so the Huang–Rhys factor is 23. That makes the band 0.13 eV wide at half its height in the cold, and 0.28 eV at 300 K. The two states' parabolas cross 0.01 eV up, which is the classical barrier to capture without light. Any error in HSE06's gap passes into these energies. This capture is at the level (+3/+2), 0.36 eV above the valence-band top and 0.34 eV below the conduction-band bottom. That isn't among the levels above, since the state at a charge of +2 misses being stable by 0.01 eV where it comes nearest. In that state, with one unpaired electron and 70% of the atoms' spin on three Te and one Sb, it has 3 Te at 2.30 Å and 1 Sb at 2.31 Å, and one Sb atom has moved 1.1 Å away from it. Stiff modes rule the phonons' mean energy, so the Huang–Rhys factor is a lower bound. By these energies so much of what the capture frees goes to phonons that it would hardly give light, so its peak and width are only for information. In our tests of an earlier version of this method in GaN, emission peaks were 0.15 to 0.9 eV too low, or 4 to 26% of its gap.", "The chemical potentials rest on energies at 0 K in r²SCAN+rVV10, by our DFT code, of the elements, the host and any competing phases, each relaxed within its symmetry and searched for lower magnetic states in small cells. Those phases were picked from lists of known and predicted crystals by earlier calculations and learned potentials' estimates, so one may have been missed. Unmeasured cells that seem to be only the host with a little of the guest weren't counted."], "on HSE06": ["Our DFT code then relaxed the perfect cell and six of the defect's structures in HSE06, on the same lattice but without dispersion forces. The perfect cell's atoms moved by up to 0.04 Å, which gained 0.05 eV, and the defect's structures were given the same moves beforehand. The valence-band top and the gap of 0.72 eV are HSE06's by our DFT code for the crystal's own cell, whose atoms were relaxed likewise, but on a k-mesh and with its symmetry kept. That widened the gap by 0.02 eV.", "At each structure's end our DFT code searched for a lower electronic state, with the net spin free. The atoms were held in that search, so it can miss a state that is lower only once they have moved. For the states that count it found none more than 0.03 eV lower.", "With r²SCAN+rVV10, VASP also relaxed the states that are stable or nearly so in a larger supercell, of 120 atoms whose images lie 16.9 Å apart, and corrected them likewise. That changed their energies by +0.01 eV at +3, −0.07 eV at +2 and −0.14 eV at +1. In that cell they and the perfect crystal were last relaxed with four k-points in place of one, which by itself changed their energies by up to 0.13 eV. HSE06 wasn't run in that cell, and its energies at those charges are given the same changes. Any other charge takes the change of the nearest one that was repeated.", "As the Fermi level rises through the gap, the defect's charge goes from +3 to +1, then 0. (+3/+1) lies 0.38 eV above the valence-band top and 0.34 eV below the conduction-band bottom. It takes more than one electron at once, but there the charge +2 lies 0.06 eV higher, so near that a negative U isn't shown. (+1/0) is shallow: no deeper state of its electron was found, and a hydrogen-like model with a calculated band mass of 0.19 free-electron masses binds it by under 0.01 eV. No negative state was found to be stable in the gap (though the crossing (+1/−1) lies only 0.25 eV inside the conduction band).", "Counting from the valence-band top, the study from r²SCAN+rVV10's energies, in HSE06's gap of 0.70 eV on r²SCAN's structure, has (+3/+1) at 0.35 eV; (+1/0) shallow, under 0.01 eV from the conduction-band bottom by a hydrogen-like model.", "At a charge of +3, it has 1 Sb at 2.27 Å and 3 Te at 2.28 Å, and one Sb atom has moved 0.9 Å away from it. At a charge of +1, it has 3 Te at 2.31 Å and 1 Sb at 2.33 Å, and one Sb atom has moved 1.4 Å away from it.", "At a charge of −1 it can rearrange, but the best such structure that was found misses being stable by 0.51 eV where it comes nearest: it has 1 Sb at 2.27 Å and 3 Te at 2.29 to 2.32 Å, and one Sb atom has moved 1.4 Å away from it.", "The defect's own relaxation in HSE06 gained 0.02 eV at +3, 0.02 eV at +2, 0.02 eV at +1, 0.04 eV at 0 and 0.05 eV at −1.", "The following capture's numbers are only for information, and aren't settled, since one of its two states isn't counted as stable. At a charge of +2 the defect can capture an electron from the conduction-band bottom, which frees 0.41 eV. The atoms then move, by 5.8 amu^½ Å in mass-weighted distance, and give 0.30 eV to phonons, so the emission peaks at 0.11 eV. Of that relaxation, 0.05 eV is the correction for the cell's size, mostly for the ions' polarisation beyond it. The motion and its forces are only those within the cell. By the forces that set off that motion, the phonons' mean energy is 11 meV, and so the Huang–Rhys factor is 28. That makes the band 0.13 eV wide at half its height in the cold, and 0.30 eV at 300 K. The two states' parabolas cross 0.01 eV up, which is the classical barrier to capture without light. Any error in HSE06's gap passes into these energies. This capture is at the level (+2/+1), 0.31 eV above the valence-band top and 0.41 eV below the conduction-band bottom. That isn't among the levels above, since the state at a charge of +2 misses being stable by 0.06 eV where it comes nearest. In that state, with one unpaired electron and 67% of the atoms' spin on three Te and one Sb, it has 1 Sb at 2.29 Å and 3 Te at 2.29 Å, and one Sb atom has moved 1.1 Å away from it.", "These further numbers aren't settled. Another state at a charge of 0 isn't counted, since some of the charge is in a band. If it is counted, then by HSE06's own states, at +3, +2, +1, 0 and −1, (+1/0) lies 0.45 eV inside the conduction band. The energy of so spread an electron depends on the cell. At its one k-point, the perfect crystal's lowest empty level lies 0.51 eV above the conduction-band bottom, and the electron gains up to 0.06 eV by exchange with itself.", "A shallow level's depth isn't the hybrid's own, since the model takes the mass and permittivity that the study in r²SCAN used."], "on DD-RSH-CAM": ["Our DFT code then relaxed the perfect cell and six of the defect's structures in DD-RSH-CAM, on the same lattice but without dispersion forces. The perfect cell's atoms moved by up to 0.02 Å, which gained 0.01 eV, and the defect's structures were given the same moves beforehand. The valence-band top and the gap of 0.56 eV are DD-RSH-CAM's by our DFT code for the crystal's own cell, whose atoms were relaxed likewise, but on a k-mesh and with its symmetry kept. That hardly changed the gap. DD-RSH-CAM's share of exact exchange falls from 100% at short range to 4% at long range, which is the inverse of the crystal's electronic permittivity, and is half way between at 0.4 Å.", "At each structure's end our DFT code searched for a lower electronic state, with the net spin free. The atoms were held in that search, so it can miss a state that is lower only once they have moved. For the states that count it found none more than 0.03 eV lower.", "With r²SCAN+rVV10, VASP also relaxed the states that are stable or nearly so in a larger supercell, of 120 atoms whose images lie 16.9 Å apart, and corrected them likewise. That changed their energies by +0.01 eV at +3, −0.07 eV at +2 and −0.14 eV at +1. In that cell they and the perfect crystal were last relaxed with four k-points in place of one, which by itself changed their energies by up to 0.13 eV. DD-RSH-CAM wasn't run in that cell, and its energies at those charges are given the same changes. Any other charge takes the change of the nearest one that was repeated.", "As the Fermi level rises through the gap, the defect's charge goes from +3 to +1, then 0. (+3/+1) lies 0.26 eV above the valence-band top and 0.30 eV below the conduction-band bottom. It takes more than one electron at once, but there the charge +2 lies 0.05 eV higher, so near that a negative U isn't shown. (+1/0) is shallow: no deeper state of its electron was found, and a hydrogen-like model with a calculated band mass of 0.19 free-electron masses binds it by under 0.01 eV. No negative state was found to be stable in the gap (though the crossing (+1/−1) lies only 0.24 eV inside the conduction band).", "Counting from the valence-band top, the study from r²SCAN+rVV10's energies, in HSE06's gap of 0.7 eV, has (+3/+1) at 0.35 eV; (+1/0) shallow, under 0.01 eV from the conduction-band bottom by a hydrogen-like model. That puts (+3/+1) 0.35 eV below HSE06's conduction-band bottom.", "At a charge of +3, it has 1 Sb at 2.28 Å and 3 Te at 2.29 Å, and one Sb atom has moved 0.9 Å away from it. At a charge of +1, it has 3 Te at 2.31 Å and 1 Sb at 2.33 Å, and one Sb atom has moved 1.4 Å away from it.", "At a charge of −1 it can rearrange, but the best such structure that was found misses being stable by 0.48 eV where it comes nearest: it has 1 Sb at 2.28 Å and 3 Te at 2.29 to 2.33 Å, and one Sb atom has moved 1.4 Å away from it.", "The defect's own relaxation in DD-RSH-CAM gained 0.01 eV at +3, 0.01 eV at +2, 0.01 eV at +1, 0.02 eV at 0 and 0.02 eV at −1.", "The following capture's numbers are only for information, and aren't settled, since one of its two states isn't counted as stable. At a charge of +2 the defect can capture a hole from the valence-band top, which frees 0.31 eV. The atoms then move, by 4.9 amu^½ Å in mass-weighted distance, and give 0.29 eV to phonons, so the emission peaks at 0.02 eV. Of that relaxation, 0.04 eV is the correction for the cell's size, mostly for the ions' polarisation beyond it. The motion and its forces are only those within the cell. By the forces that set off that motion, the phonons' mean energy is 13 meV, and so the Huang–Rhys factor is 23. That makes the band 0.14 eV wide at half its height in the cold, and 0.29 eV at 300 K. The two states' parabolas cross 0.00 eV up, which is the classical barrier to capture without light. Any error in DD-RSH-CAM's gap passes into these energies. This capture is at the level (+3/+2), 0.31 eV above the valence-band top and 0.25 eV below the conduction-band bottom. That isn't among the levels above, since the state at a charge of +2 misses being stable by 0.05 eV where it comes nearest. In that state, with one unpaired electron and 64% of the atoms' spin on three Te and one Sb, it has 1 Sb at 2.30 Å and 3 Te at 2.30 Å, and one Sb atom has moved 1.1 Å away from it.", "That near the valence-band top, and at so high a charge, (+3/+1) may not lie in the gap at all, given the error of the correction for the cell's size.", "These further numbers aren't settled. Another state at a charge of 0 isn't counted, since some of the charge is in a band. If it is counted, then by DD-RSH-CAM's own states, at +3, +2, +1, 0 and −1, (+1/0) lies 0.40 eV inside the conduction band. The energy of so spread an electron depends on the cell. At its one k-point, the perfect crystal's lowest empty level lies 0.51 eV above the conduction-band bottom, and the electron gains up to 0.06 eV by exchange with itself.", "A shallow level's depth isn't the hybrid's own, since the model takes the mass and permittivity that the study in r²SCAN used."]}, "run_times": ["HSE06 single point, with a search for lower states, in our DFT code, 2 runs (60 to 61 atoms): 126 to 326 s each on 8 vCPUs (AMD EPYC).", "HSE06 relaxation, with a search for lower states, in our DFT code, 8 runs (60 to 61 atoms): 420 to 1,159 s each on 8 vCPUs (AMD EPYC, Intel Xeon).", "HSE06 band edges of the host in our DFT code (20 atoms): 23 s on 16 vCPUs (AMD EPYC).", "HSE06 relaxation of the host's own cell in our DFT code (20 atoms): 63 s on 8 vCPUs (AMD EPYC).", "HSE06 band edges of the host in our DFT code (20 atoms): 155 s on 8 vCPUs (Intel Xeon).", "DD-RSH-CAM single point, with a search for lower states, in our DFT code, 2 runs (60 to 61 atoms): 142 to 355 s each on 8 vCPUs (AMD EPYC).", "DD-RSH-CAM relaxation, with a search for lower states, in our DFT code, 8 runs (60 to 61 atoms): 328 to 1,317 s each on 8 vCPUs (AMD EPYC, Intel Xeon).", "DD-RSH-CAM band edges of the host in our DFT code (20 atoms): 44 s on 16 vCPUs (AMD EPYC).", "DD-RSH-CAM relaxation of the host's own cell in our DFT code (20 atoms): 223 s on 8 vCPUs (Intel Xeon).", "DD-RSH-CAM band edges of the host in our DFT code (20 atoms): 134 s on 8 vCPUs (Intel Xeon).", "HSE06 single point of a reference in our DFT code (12 atoms): 18 s on 8 vCPUs (AMD EPYC).", "r²SCAN+rVV10 single point, with a search for lower states, in our DFT code, 3 runs (60 to 61 atoms): 55 to 90 s each on 8 vCPUs (AMD EPYC, Intel Xeon).", "r²SCAN+rVV10 single point of a reference in our DFT code (12 atoms): 3 s on 8 vCPUs (AMD EPYC).", "G₀W₀ of the host in our DFT code (20 atoms): 35 s on 16 vCPUs (AMD EPYC).", "G₀W₀ of a doped supercell in our DFT code, 2 runs (61 atoms): 136 to 145 s each on 16 vCPUs (AMD EPYC)."]}